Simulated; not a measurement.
{"formula": "LiBH4", "space_group": "Pnma", "property": "relaxed structure and ground state", "method": {"name": "SCAN", "program": "VASP 6.6.1", "in_general": "The crystal is relaxed with density functional theory in VASP, a plane-wave PAW code, using SCAN, a meta-GGA functional, with spin. DFT starts from a learned potential's guess (PET-MAD or PET-OMat) where that lies near the starting structure, and from the starting structure too where the guess goes far. A few collinear magnetic orders are tried wherever a moment survives, and the relaxation keeps the starting symmetry unless such an order lowers it. All this is at 0 K, for perfectly ordered crystals, without zero-point energy, spin–orbit coupling, a Hubbard U or long-range dispersion forces. VASP gives the energies, forces and stresses, and our own optimiser moves the atoms and the cell, with the stress corrected for the finite cutoff."}, "values": {"volume_Å3_per_atom": 8.47, "density_g_per_cm3": 0.71, "formation_energy_eV_per_atom": -0.391, "band_gap_eV": 7.6, "least_direct_gap_eV": 7.62, "magnetic_order": "none"}, "structure": {"cell": {"a": 7.145, "b": 4.347, "c": 6.542}, "sites": [["Li", "4c", 0.1577, 0.25, 0.1144], ["B", "4c", 0.3091, 0.25, 0.427], ["H", "4c", 0.4033, 0.25, 0.2712], ["H", "4c", 0.4094, 0.25, 0.5772], ["H", "8d", 0.208, 0.0249, 0.4251]], "relaxed_in": "SCAN", "starting_structure": "a calculated one from the Materials Project", "before_relaxation": {"space_group": "Pnma", "cell": {"a": 6.951, "b": 4.338, "c": 6.62}, "sites": [["Li", "4c", 0.1598, 0.25, 0.1091], ["B", "4c", 0.3035, 0.25, 0.4283], ["H", "4c", 0.3998, 0.25, 0.2741], ["H", "4c", 0.4082, 0.25, 0.5756], ["H", "8d", 0.199, 0.0253, 0.4274]]}}, "notes_on_the_results": {"notes": ["Relaxed LiBH₄: space group Pnma, 24 atoms in the primitive cell, 8.47 Å³ per atom, 0.71 g/cm³", "Neighbours: Li has 9 H at 1.97 to 2.28 Å. B has 4 H at 1.22 Å. H1 has 1 B at 1.22 Å and 2 Li at 1.97 and 2.03 Å. H2 has 1 B at 1.22 Å and 3 Li (1 at 2.17 and 2 at 2.24 Å). H3 has 1 B at 1.22 Å and 2 Li at 1.97 and 2.28 Å. The shortest Li–B distance is 2.31 Å and Li–Li 3.47 Å.", "Formation energy: −0.391 eV per atom, from bcc Li (space group Im-3m), α-rhombohedral B (space group R-3m) and H₂ molecules.", "Magnetism: no moments survive from a start with parallel spins.", "Band gap (SCAN): 7.60 eV, indirect, from Γ to a point near k = (0, 0.38, 0). The least direct gap is 7.62 eV, at Γ. Here k is in the reciprocal axes of the conventional cell."]}, "run_times": {"this_calculation": ["VASP, SCAN single point, 2 runs (24 atoms): 2.2 min (90 k-points) and 2.7 min (24 k-points, spin-polarised, light settings) on 4 vCPUs (Intel Xeon).", "The learned potential PET-OMat, finite-difference Hessian to precondition DFT's relaxation (24 atoms): 10 s on 4 vCPUs (Intel Xeon).", "VASP, SCAN relaxation (24 atoms, 24 k-points, 8 steps): 5.8 min on 16 vCPUs (Intel Xeon).", "VASP, SCAN single point with band energies (24 atoms, 48 k-points, bands at 89 k-points): 7.9 min on 4 vCPUs (Intel Xeon).", "Together these used 2.4 vCPU-hours."]}}